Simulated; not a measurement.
{"formula": "CaMnGe", "space_group": "P4/nmm", "property": "refractive index and optical absorption", "method": {"name": "r²SCAN by independent particles, moved to HSE06's gap, without excitons, local fields, phonons or spin–orbit coupling", "program": "dft", "known_error": "We have no test on magnets, and in our tests on 54 other crystals with direct gaps over 1.2 eV, it missed the refractive index measured below the gap by 3% on average."}, "notes": ["HSE06 can hold up moments and open a false gap in a compound that is really a metal, as many with one d electron or a mixed valence are.", "The onsets share the error of HSE06's gap. In our tests on 44 magnetic insulators of 3d metals, HSE06 missed the measured gap, mostly an edge of absorption, by 0.7 eV on average, and was usually too wide.", "The remaining notes are on the crystal's structure and ground state.", "r²SCAN can choose the wrong magnetic order, or give one to a crystal that really has none."], "caution": "Some of these results are doubtful; see the notes after them.", "structure": {"origin_choice": 2, "cell": {"a": 4.24, "c": 7.13}, "sites": [["Ca", "2c", 0.25, 0.25, 0.3332], ["Mn", "2a", 0.75, 0.25, 0], ["Ge", "2c", 0.25, 0.25, 0.782]], "relaxed_in": "r²SCAN", "starting_structure": "a measured one from the Crystallography Open Database"}, "values": {"refractive_index_at_long_wavelengths": 3.96, "electronic_permittivity": 15.6, "refractive_index_at_589_nm": 4.18, "refractive_index_at_589_nm_by_polarisation": {"across c": 4.21, "along c": 4.13}, "birefringence_at_long_wavelengths": 0.273, "birefringence_at_589_nm": 0.072, "abbe_number": null, "onset_of_direct_absorption_at_1_per_μm_eV": 0.65, "onset_above_band_gap_eV": 0.09, "onset_of_direct_absorption_at_10_per_μm_eV": 1.32, "direct_absorption_at_589_nm_per_μm": 35, "efficiency_of_an_ideal_solar_cell_0.5_μm_thick_by_direct_absorption_percent": 16.3}, "ground_state": {"method": "r²SCAN", "program": "dft", "energy_above_hull_meV_per_atom": 0, "magnetic_order": "antiferromagnetic"}, "notes_on_the_results": {"notes": ["Every transition is moved up by 0.31 eV, which makes the least direct gap 0.60 eV, as in HSE06. The band gap in HSE06 is 0.56 eV, and without phonons nothing is absorbed between the two.", "The transition across r²SCAN's least direct gap is weak: its Kane energy 2|p|²/m is 0.06 eV, as a mean over polarisations (0.09 across c and 0.00 along c). That is summed over the 2 transitions within about 0.03 eV of the lowest. The first transition at that point whose mean Kane energy is 1 eV or more lies 0.31 eV higher.", "Some polarisation reaches 1 per μm at 0.63 eV, and at 1.04 eV all of them do, a spread of 0.41 eV. By axis, it is first reached at 0.63 eV across c and 1.04 eV along c.", "Up to 8 eV, the mean ε₂, smoothed, has a peak of 21 at 2.8 eV.", "Light of 589 nm lies above the direct gap, so the index there is the real part of a complex one, which we haven't tested and which can change fast with the wavelength. The mean index doesn't rise from 656 nm to 486, where it is 4.44 and 4.20, so it has no Abbe number.", "Sunlight (AM1.5G) offers 64.3 mA/cm² above the band gap of 0.56 eV, of which a film 500 nm thick on a mirror, with no reflection at its front, absorbs 60.4. With only the radiative loss of a perfect absorber with that gap, a film's efficiency would be 16.3%. That is as uncertain as the absorption near the edge.", "The shift exceeds the gap that it corrects, so the strength of the absorption near the edge is uncertain. Where that absorption is strong, the index is uncertain too, even at long wavelengths. In a magnet one shift for all transitions is crude, and those within an ion's own shell, which colour many such crystals, are missing.", "The remaining notes are on the crystal's structure and ground state.", "Calculated moments can open a gap as narrow as this crystal's in one that is really a metal, as r²SCAN's do in TaSe₂, though a real gap may also be wider."]}, "run_times": {"this_property": ["HSE06 single point with band energies, 41 runs (12 atoms, 36 k-points, spin-polarised): from 94 s (bands at 2 k-points) to 3.5 min (bands at 6 k-points) on 16 vCPUs (AMD EPYC), summing to 1.8 h.", "HSE06 single point (12 atoms, 36 k-points, spin-polarised): 80 s on 16 vCPUs (AMD EPYC).", "r²SCAN single point with independent-particle optics, 2 runs (12 atoms, 324 k-points, spin-polarised): 17 s (1 k-point for the optics, 56 empty bands) and 6.1 min (89 empty bands) on 16 vCPUs (AMD EPYC).", "Together these used 31 vCPU-hours."]}}